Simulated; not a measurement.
{"formula": "Mg4InBi", "space_group": "P4/mmm", "property": "Bader charges", "method": {"name": "r²SCAN, with Bader's analysis of the density", "program": "our DFT code", "known_error": "In our tests on over 100 crystals, our DFT code's and VASP's mean charges of an element differed by 0.01 e in the median, and by about 0.3 e at most, in perchlorates, where our DFT code's match a calculation with all the electrons."}, "notes": ["A Bader charge is not an oxidation state: in a salt it's usually smaller, and in an alloy it also counts how the atoms share the space.", "Our own script averages the atoms' charges, and gives any maximum of the density on a bond between two like atoms of a non-metal or metalloid to those atoms.", "Electrons between the atoms, as in an electride, count as an atom's unless the density has a maximum there.", "The values leave out spin–orbit coupling."], "values": {"mean_charges_e": {"Mg": 1.47, "In": -3.42, "Bi": -2.47}, "mean_basin_volumes_Å3": {"Mg": 8.9, "In": 63.6, "Bi": 61.6}}, "structure": {"cell": {"a": 4.825, "c": 6.908}, "sites": [["Mg", "4i", 0, 0.5, 0.2288], ["In", "1a", 0, 0, 0], ["Bi", "1d", 0.5, 0.5, 0.5]], "relaxed_in": "r²SCAN", "starting_structure": "a calculated one from the Alexandria database"}, "ground_state": {"method": "r²SCAN", "program": "our DFT code", "energy_above_hull_meV_per_atom": 13, "magnetic_order": "none"}, "run_times": {"this_property": ["Our DFT code, r²SCAN single point with Bader charges (6 atoms, 500 k-points): 11 s on 4 vCPUs (Intel Xeon)."]}}